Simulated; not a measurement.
{"material": "amorphous SiO₂/largely crystalline HfO₂ with an oxide layer of 50% Mg and 50% Sc, at 10.9×10¹⁴ cations/cm²", "family": "thinner and thicker dipole layers between amorphous silica and largely crystalline hafnia", "design": {"dopant": "Sc", "codopant": "Mg", "share": 50, "cations": 12}, "added_cations_1e14_per_cm2": {"Mg": 5.44, "Sc": 5.44}, "method": "Learned potentials made this structure. NEP89 quenched the two films, and PET-MAD relaxed them, and then, with every mass set to 25 u, melted the middle of the stack at 5000 K, held it at 3200 K for 4.5 ps, cooled it to 1400 K in 9 ps and then to 100 K, and relaxed it. r²SCAN at 500 eV (PAW, Γ point, dipole correction) then relaxed it for up to 12 steps, towards 0.12 eV/Å. Atoms tagged 0 stayed where the potentials put them, and those tagged 2 moved as one body. The undoped stacks' and crystalline oxides' values were calculated beforehand in the DFT code, with the same PAW files. A threshold shift is the vacuum step of a blank, which is the same stack with a layer of HfO₂, less this stack's. The blank's layer has as many cations as this one. What HSE06 adds to the blank is taken from a blank with eight. No cell was tested for whether bonds still join the silica to the hafnia.", "check_against_measurements": "At this dose the method failed its check. With La, Al and Y, mean shifts from the blank were 0.37 V off, where predicting no shift gives 0.29, though the three came out in the measured order. From the stack with no layer, which wasn't the check's zero, they were 0.20 V off. The measured values were interpolated or scaled from other doses, and the other elements and quantities are unchecked at this one. Measured with Mg alone, in other stacks: −0.2 V (Ritzenthaler et al., ICICDT 2015) and −0.5 V (Sato et al., VLSI Symposium 2008), both at unknown doses. Measured with Sc alone, in other stacks: −0.05 V for a whole film of its oxide, with fixed charge taken out (Adachi et al., ECS Transactions 11(4), 157, 2007).", "limits": "There is no silicon channel, gate metal or fixed charge, and the layer was put at the interface by hand. The potentials have no explicit long-range electrostatics. PET-MAD's energies favour large dipoles more than r²SCAN's do, so it probably exaggerates differences between layers. The slab's free faces can set its gap. The melt's height is fixed by an assumed volume for each oxide, which the added thickness mostly repeats.", "note": "This is one small glass. Its step scatters from glass to glass by 0.6 to 1.2 V, depending on the layer, so only the mean of many is a prediction. A state's shares are as the DFT code divides it among the atoms, and another division would give other shares.", "zero_of_the_shifts": "The blank only adds HfO₂ to HfO₂, which should shift nothing, yet its vacuum step lies 0.41 ± 0.05 V from that of the stack with no layer, for an unknown cause. So the zero of these shifts is unsure by about that much, and those from the blank were mostly more negative than the measured ones.", "threshold_shift_of_all_cells_V": {"mean": -0.558, "standard_error": 0.078, "cells": 127, "mean_from_the_stack_with_no_layer": -0.146}, "r2SCAN": {"vacuum_step_hafnia_less_silica_eV": -1.567, "slab_gap_eV": 3.844, "highest_filled_state_shares": {"O": 0.95, "Si": 0.03, "Hf": 0.0, "Mg": 0.01, "Sc": 0.01}, "lowest_empty_state_shares": {"O": 0.39, "Si": 0.0, "Hf": 0.61, "Mg": 0.0, "Sc": 0.0}, "threshold_shift_V": 0.098, "largest_force_left_eV_per_angstrom": 0.07, "dopants": {"Mg": {"effective_coordination_number": 3.9, "oxygen_bond_angstrom": 1.989, "share_of_its_oxygens_on_Si": 0.57, "share_of_its_oxygens_on_Hf": 0.57}, "Sc": {"effective_coordination_number": 4.91, "oxygen_bond_angstrom": 2.08, "share_of_its_oxygens_on_Si": 0.71, "share_of_its_oxygens_on_Hf": 0.46}}, "Si_O_Si_bridges": 35, "oxygens_on_one_Si": 26, "O_O_bonds": 0}, "structure_from_the_learned_potentials": {"cell_angstrom": [10.5, 10.5, 30.0], "elements": "O O Si O O O O O O O Si O O O Si Si O O Si Si O O Si Si O O Si O Si Si O Si Si Si Si Si O Si Si O Si O Si O O O O O Si O O O O O O Si O O O O O O O Si O O Si O O O O O O Hf Hf Hf O O O Hf O O O O O Hf O O O Hf Hf Hf O O O Hf O O O O O Hf O O O O O O O Hf O O O O Hf O Hf O O Hf Hf O O O Hf O O O O O Hf O Hf Hf Hf Hf O Hf O O O Hf O Hf O Mg Mg Sc O O Mg Sc O Sc O O O O Mg Sc Mg Sc Sc O O O O O O Mg O", "tags": "101000101101001011110110100000111000111111111010111100001000001000010111221122212111221111121222212112122121221211111212211122222221111211122221111111111111111111111111111", "positions_angstrom": [[8.224, 8.792, 10.27], [10.096, 2.97, 6.391], [6.074, 4.145, 13.954], [10.276, 7.886, 8.515], [8.275, 9.634, 7.871], [0.673, 5.413, 7.633], [5.438, 8.563, 13.601], [6.567, 9.819, 5.726], [1.412, 6.48, 10.1], [7.295, 3.672, 12.838], [7.968, 6.648, 6.74], [0.188, 6.356, 16.247], [10.433, 0.871, 7.936], [6.603, 4.826, 8.732], [8.558, 8.467, 11.815], [10.237, 1.318, 6.381], [6.889, 1.715, 17.186], [0.782, 10.457, 12.712], [0.746, 3.578, 13.798], [6.579, 2.845, 11.506], [8.426, 7.992, 5.884], [3.508, 6.219, 11.784], [5.347, 2.252, 17.33], [3.906, 7.888, 8.29], [5.292, 3.702, 11.236], [9.047, 0.356, 5.757], [1.273, 0.52, 8.767], [5.052, 3.951, 6.911], [8.095, 9.594, 6.258], [8.754, 8.41, 8.823], [2.529, 4.052, 10.412], [2.821, 7.29, 10.885], [0.866, 9.369, 11.537], [2.573, 0.771, 6.227], [4.541, 2.48, 7.362], [5.128, 10.182, 6.392], [3.671, 0.131, 14.046], [9.183, 5.815, 16.102], [7.406, 0.579, 13.256], [6.617, 1.324, 12.047], [3.107, 2.574, 10.06], [7.956, 7.13, 12.444], [5.015, 9.843, 14.433], [2.196, 8.501, 11.746], [6.345, 0.318, 14.45], [2.347, 10.496, 7.663], [10.026, 3.808, 14.851], [4.578, 6.407, 8.142], [8.023, 4.274, 9.517], [2.188, 4.314, 13.878], [8.499, 5.926, 14.627], [7.59, 2.898, 10.242], [7.896, 7.128, 8.309], [5.435, 1.147, 7.073], [3.135, 2.264, 6.565], [9.962, 4.317, 7.354], [4.681, 3.376, 13.862], [4.354, 2.448, 8.968], [2.32, 7.533, 8.052], [6.473, 6.124, 6.383], [8.878, 5.3, 6.63], [1.109, 0.936, 5.546], [3.846, 8.13, 9.887], [0.96, 6.769, 8.527], [9.624, 3.639, 8.8], [4.681, 8.892, 7.277], [5.628, 5.337, 7.534], [1.788, 1.915, 9.345], [3.78, 10.468, 5.467], [10.165, 8.317, 11.755], [1.348, 10.296, 16.031], [0.922, 10.032, 10.022], [5.796, 5.737, 22.522], [7.05, 2.235, 24.103], [8.851, 4.105, 19.145], [5.878, 2.164, 20.447], [8.519, 5.739, 22.709], [5.796, 2.235, 22.521], [5.758, 0.486, 24.478], [4.382, 7.869, 17.249], [5.757, 7.492, 24.478], [9.796, 0.432, 20.888], [9.605, 2.173, 18.897], [9.993, 5.872, 18.937], [0.504, 3.987, 24.47], [9.635, 7.487, 22.996], [1.791, 0.085, 20.109], [9.732, 7.515, 20.835], [8.224, 6.875, 16.952], [0.571, 2.035, 20.345], [8.288, 0.593, 18.142], [7.053, 9.234, 24.103], [9.326, 1.053, 16.41], [3.271, 2.238, 22.718], [5.799, 9.232, 22.52], [9.633, 3.987, 22.995], [0.504, 0.486, 24.471], [10.155, 8.877, 18.45], [8.52, 9.236, 22.71], [7.126, 0.758, 19.853], [7.02, 7.662, 20.336], [4.383, 7.49, 23.008], [8.776, 5.237, 10.575], [8.2, 7.485, 24.526], [2.945, 3.987, 24.53], [4.42, 7.516, 20.951], [5.757, 3.989, 24.478], [2.228, 5.487, 19.241], [8.198, 3.987, 24.522], [1.795, 9.236, 24.103], [10.214, 4.004, 20.763], [0.503, 7.487, 24.471], [4.555, 9.13, 18.828], [9.85, 8.98, 15.077], [5.756, 6.075, 20.332], [4.691, 1.949, 18.81], [10.379, 0.294, 14.703], [0.546, 5.731, 22.514], [7.366, 3.438, 20.243], [1.797, 5.735, 24.102], [7.052, 5.737, 24.103], [1.796, 7.892, 20.412], [4.592, 0.343, 20.956], [4.695, 4.117, 20.67], [9.634, 0.488, 22.997], [3.268, 9.24, 22.717], [2.944, 0.488, 24.533], [3.269, 5.739, 22.716], [0.543, 2.235, 22.516], [8.2, 0.486, 24.525], [4.384, 0.488, 23.009], [2.751, 4.234, 16.958], [8.461, 7.48, 18.91], [0.27, 9.264, 20.337], [3.38, 9.28, 20.383], [4.385, 3.99, 23.006], [2.458, 7.615, 17.006], [3.501, 3.979, 18.786], [4.878, 6.218, 18.505], [0.545, 9.232, 22.515], [8.516, 2.236, 22.709], [1.797, 2.237, 24.102], [2.943, 7.487, 24.531], [0.8, 6.034, 20.433], [8.067, 9.717, 12.7], [0.612, 4.515, 10.522], [6.299, 9.475, 20.097], [6.67, 7.198, 14.19], [4.227, 1.882, 16.254], [8.644, 1.404, 13.926], [3.339, 3.446, 15.292], [8.484, 2.735, 15.601], [5.638, 6.852, 16.024], [0.545, 8.501, 16.55], [2.13, 2.781, 19.536], [5.805, 5.646, 13.501], [4.646, 9.472, 16.019], [7.371, 5.614, 19.014], [1.706, 5.789, 17.263], [6.497, 5.419, 17.081], [3.164, 0.313, 15.958], [8.761, 5.218, 12.668], [3.655, 4.336, 12.21], [0.044, 4.132, 12.379], [1.198, 2.013, 14.075], [3.326, 1.917, 11.496], [5.357, 3.866, 17.58], [7.592, 9.248, 18.325], [6.768, 3.913, 15.39], [2.47, 0.998, 12.881], [8.734, 4.406, 17.001]]}, "structure_after_r2SCAN": {"cell_angstrom": [10.5, 10.5, 30.0], "elements": "O O Si O O O O O O O Si O O O Si Si O O Si Si O O Si Si O O Si O Si Si O Si Si Si Si Si O Si Si O Si O Si O O O O O Si O O O O O O Si O O O O O O O Si O O Si O O O O O O Hf Hf Hf O O O Hf O O O O O Hf O O O Hf Hf Hf O O O Hf O O O O O Hf O O O O O O O Hf O O O O Hf O Hf O O Hf Hf O O O Hf O O O O O Hf O Hf Hf Hf Hf O Hf O O O Hf O Hf O Mg Mg Sc O O Mg Sc O Sc O O O O Mg Sc Mg Sc Sc O O O O O O Mg O", "tags": "101000101101001011110110100000111000111111111010111100001000001000010111221122212111221111121222212112122121221211111212211122222221111211122221111111111111111111111111111", "positions_angstrom": [[8.236, 8.825, 10.266], [10.096, 2.97, 6.391], [6.132, 4.258, 13.963], [10.276, 7.886, 8.515], [8.275, 9.634, 7.871], [0.673, 5.413, 7.633], [5.486, 8.693, 13.614], [6.567, 9.819, 5.726], [1.417, 6.492, 10.102], [7.352, 3.79, 12.843], [7.968, 6.648, 6.74], [0.331, 6.508, 16.175], [10.433, 0.871, 7.936], [6.603, 4.826, 8.732], [8.584, 8.547, 11.814], [10.237, 1.318, 6.381], [7.047, 1.931, 17.192], [0.852, 10.524, 12.715], [0.833, 3.701, 13.776], [6.632, 2.918, 11.539], [8.426, 7.992, 5.884], [3.527, 6.252, 11.767], [5.498, 2.454, 17.342], [3.906, 7.888, 8.29], [5.344, 3.762, 11.241], [9.047, 0.356, 5.757], [1.273, 0.52, 8.767], [5.052, 3.951, 6.911], [8.095, 9.594, 6.258], [8.754, 8.41, 8.823], [2.56, 4.058, 10.417], [2.821, 7.316, 10.88], [0.9, 9.418, 11.554], [2.573, 0.771, 6.227], [4.541, 2.48, 7.362], [5.128, 10.182, 6.392], [3.787, 0.298, 14.081], [9.308, 6.02, 16.077], [7.497, 0.672, 13.285], [6.673, 1.41, 12.103], [3.116, 2.574, 10.052], [7.977, 7.205, 12.431], [5.11, 9.978, 14.46], [2.207, 8.517, 11.762], [6.468, 0.408, 14.503], [2.347, 10.496, 7.663], [10.112, 3.945, 14.82], [4.578, 6.407, 8.142], [8.035, 4.299, 9.516], [2.268, 4.437, 13.885], [8.564, 6.079, 14.63], [7.631, 2.931, 10.267], [7.896, 7.128, 8.309], [5.435, 1.147, 7.073], [3.135, 2.264, 6.565], [9.962, 4.317, 7.354], [4.755, 3.458, 13.874], [4.354, 2.448, 8.968], [2.32, 7.533, 8.052], [6.473, 6.124, 6.383], [8.878, 5.3, 6.63], [1.109, 0.936, 5.546], [3.839, 8.156, 9.878], [0.96, 6.769, 8.527], [9.624, 3.639, 8.8], [4.681, 8.892, 7.277], [5.628, 5.337, 7.534], [1.792, 1.92, 9.345], [3.78, 10.468, 5.467], [10.185, 8.382, 11.775], [1.468, 10.469, 16.029], [0.94, 10.036, 10.022], [6.024, 5.989, 22.532], [7.279, 2.487, 24.113], [9.055, 4.343, 19.139], [6.078, 2.408, 20.456], [8.747, 5.992, 22.718], [6.025, 2.488, 22.531], [5.987, 0.739, 24.488], [4.508, 8.019, 17.259], [5.985, 7.744, 24.487], [10.007, 0.671, 20.894], [9.818, 2.426, 18.886], [10.218, 6.103, 18.906], [0.732, 4.24, 24.48], [9.863, 7.74, 23.006], [1.994, 0.326, 20.09], [9.933, 7.76, 20.834], [8.411, 7.104, 16.953], [0.777, 2.28, 20.351], [8.48, 0.845, 18.148], [7.281, 9.486, 24.113], [9.475, 1.271, 16.402], [3.499, 2.49, 22.727], [6.027, 9.485, 22.53], [9.862, 4.24, 23.005], [0.733, 0.739, 24.48], [10.377, 9.066, 18.445], [8.749, 9.489, 22.719], [7.329, 1.012, 19.861], [7.214, 7.91, 20.316], [4.611, 7.742, 23.018], [8.788, 5.274, 10.567], [8.428, 7.738, 24.536], [3.174, 4.24, 24.54], [4.637, 7.76, 20.966], [5.986, 4.242, 24.488], [2.416, 5.722, 19.267], [8.426, 4.24, 24.532], [2.024, 9.489, 24.113], [10.406, 4.258, 20.771], [0.732, 7.74, 24.48], [4.72, 9.317, 18.818], [9.973, 9.141, 15.071], [5.963, 6.314, 20.338], [4.885, 2.172, 18.84], [10.485, 0.455, 14.71], [0.775, 5.984, 22.524], [7.57, 3.671, 20.23], [2.025, 5.988, 24.112], [7.28, 5.99, 24.113], [2.0, 8.135, 20.431], [4.808, 0.574, 20.964], [4.907, 4.361, 20.691], [9.862, 0.741, 23.007], [3.497, 9.492, 22.727], [3.173, 0.74, 24.542], [3.497, 5.991, 22.726], [0.772, 2.488, 22.525], [8.428, 0.738, 24.535], [4.613, 0.741, 23.018], [2.896, 4.443, 16.984], [8.666, 7.717, 18.898], [0.48, 9.504, 20.321], [3.584, 9.52, 20.39], [4.613, 4.242, 23.016], [2.592, 7.772, 17.022], [3.7, 4.238, 18.797], [5.046, 6.395, 18.534], [0.774, 9.485, 22.525], [8.745, 2.489, 22.719], [2.026, 2.489, 24.112], [3.171, 7.74, 24.54], [0.991, 6.282, 20.438], [8.128, 9.806, 12.701], [0.652, 4.527, 10.5], [6.501, 9.722, 20.051], [6.712, 7.309, 14.163], [4.348, 2.07, 16.302], [8.733, 1.519, 13.923], [3.426, 3.616, 15.315], [8.575, 2.91, 15.579], [5.798, 7.025, 16.052], [0.703, 8.654, 16.512], [2.345, 3.037, 19.594], [5.818, 5.75, 13.518], [4.746, 9.622, 16.046], [7.574, 5.851, 19.025], [1.798, 5.967, 17.293], [6.672, 5.605, 17.094], [3.288, 0.49, 15.991], [8.836, 5.319, 12.658], [3.71, 4.38, 12.202], [0.118, 4.242, 12.365], [1.281, 2.135, 14.032], [3.389, 1.926, 11.477], [5.511, 4.071, 17.581], [7.818, 9.498, 18.336], [6.852, 4.066, 15.39], [2.55, 1.057, 12.885], [8.855, 4.619, 16.988]]}, "run_times": ["melt and quench of 2 cells with the learned potential PET-MAD, 64 runs (171 atoms): 2,186 to 6,576 s each on 4 vCPUs (AMD EPYC, Intel Xeon).", "r²SCAN relaxation, 127 runs (171 atoms): 106 to 808 s each on 16 vCPUs (AMD EPYC, Intel Xeon).", "HSE06 single point, 4 runs (171 atoms): 643 to 748 s each on 16 vCPUs (AMD EPYC)."]}